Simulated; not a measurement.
{"formula": "B4C", "space_group": "Cm", "property": "core-level binding energy in X-ray photoemission", "of": {"line": "B 1s"}, "method": {"name": "HSE06 without the valence electrons' spin–orbit coupling, with a core electron taken out of one atom in a supercell of 90 atoms, and the valence electrons relaxed (ΔSCF)", "program": "dft", "known_error": "In our tests without moments, this calculation in HSE06 missed 25 measured lines of B to Ti by 0.45 eV on average, mostly on the low side."}, "notes": ["The hole leaves the supercell charged. The DFT code adds 0.35 eV for its periodic images, with the electrons' permittivity of 6.7 to 6.9 that it gives in r²SCAN.", "Counted from the valence band's top, an energy tells as much of that top as of the atom's charge, and a spectrum that is counted from the Fermi level would lie higher.", "The sites of B are numbered as the structure lists them, and a value without a site is the mean over its atoms.", "The energies are the calculation's own, with no measured line to set their scale. In the supercell, the DFT code's search for a lower state of the electrons was off. Satellites, vibrations and surfaces are left out.", "The remaining notes are on the crystal's structure and ground state.", "The gap in r²SCAN is typically 20 to 30% too narrow, by our tests."], "values": {"binding_energy_from_the_valence_band_top_eV": 186.85, "binding_energy_from_the_valence_band_top_by_site_eV": {"B1": 187.01, "B2": 186.99, "B3": 186.49, "B4": 188.41, "B5": 186.24, "B6": 187.16, "B7": 186.62, "B8": 186.65}, "counted_from": "the valence band's top"}, "structure": {"cell": {"a": 8.753, "b": 5.594, "c": 5.045, "beta": 118.8}, "sites": [["B", "2a", 0, 0, 0], ["B", "2a", 0.1853, 0, 0.6569], ["B", "2a", 0.3835, 0, 0.6313], ["B", "2a", 0.694, 0, 0.8085], ["B", "4b", 0.0249, 0.1625, 0.324], ["B", "4b", 0.1327, 0.2567, 0.1186], ["B", "4b", 0.251, 0.2543, 0.5142], ["B", "4b", 0.3567, 0.161, 0.3041], ["C", "2a", 0.1965, 0, 0.9945], ["C", "2a", 0.5729, 0, 0.9234], ["C", "2a", 0.8176, 0, 0.701]], "relaxed_in": "r²SCAN", "starting_structure": "a calculated one from the Alexandria database"}, "ground_state": {"method": "r²SCAN", "program": "dft", "energy_above_hull_meV_per_atom": 0, "magnetic_order": "none"}, "notes_on_the_results": {"notes": ["The same calculation in plain r²SCAN gives a mean of 187.55 eV. Part of that difference is the core's own, and alike in all of the element's crystals."]}, "run_times": {"this_property": ["HSE06 single point (15 atoms, 48 k-points): 9 s on 16 vCPUs (AMD EPYC).", "r²SCAN DFPT permittivity and Born charges with their ground state (15 atoms, 80 k-points, 80-point k-mesh for the density and further k-points of its own for the field's response): 8 s on 16 vCPUs (AMD EPYC).", "pydefect, image-charge correction: 1 s on 4 vCPUs (AMD EPYC).", "HSE06 ΔSCF core-level binding energy from a ground state and a spin-polarised core-hole run, 8 runs (90 atoms, 8 k-points): 9.4 to 21 min each on 16 vCPUs (AMD EPYC), summing to 1.9 h.", "r²SCAN single point (15 atoms, 48 k-points): 4 s on 4 vCPUs (AMD EPYC).", "r²SCAN ΔSCF core-level binding energy from a ground state and a spin-polarised core-hole run, 8 runs (90 atoms, 8 k-points): 43 to 63 s each on 16 vCPUs (AMD EPYC), summing to 6.7 min.", "Together these used 33 vCPU-hours."]}}